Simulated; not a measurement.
{"film": "Co", "face": "Co(0001)", "precursor": "Co(Me-amd)2", "co_reactants": ["AlH3(N(CH3)3)"], "abbreviations": {"HMe-amd": "N,N'-dimethylacetamidine, C4H10N2", "Me-amd": "N,N'-dimethylacetamidinate, C4H9N2"}, "about": "A calculated cycle of thermal atomic layer deposition (ALD), in growth on one face of the film itself, so it says nothing of nucleation on another material. Its values are calculated, and use a measurement only where they say so. The precursor and the process may never have been tried, and volatility wasn't calculated. * marks an adsorbed species, (g) a gas and (s) a solid. Formulas show which atoms are joined, and no multiple bonds.", "caveat": "In rev-vdW-DF2's tests of this slab with Cl, CO and an adatom, a finer k-mesh than the energies' moved an energy of adsorption by up to 0.02 eV (1.2%), a wider cell (where the site was the same) by 0.01 eV (0.7%), and more held layers by 0.02 eV (0.9%), where the percentages are of those energies' mean size. r²SCAN+rVV10 makes the clean slab a stronger magnet than rev-vdW-DF2 does (1.80 μB an atom against 1.67), and can stand apart on it: counted from CH₄ and H₂, it puts a C atom 0.67 eV higher, against at most 0.13 on the pure metals without spin.", "series": ["Thermal ALD on Co(0001) with AlH3(N(CH3)3), in which the metal's precursor changes", "Thermal ALD on Co(0001) from Co(Me-amd)2, in which the co-reactant changes", "Thermal ALD from Co(Me-amd)2 and AlH3(N(CH3)3), in which the film or its face changes"], "conditions": "Co(Me-amd)2 at 10 Pa for 2 s, then AlH3(N(CH3)3) at 100 Pa for 10 s, each followed by 5 s in vacuum.", "method": {"slab": "The slab was cut from the crystal at rev-vdW-DF2's lattice (a = 2.478, c = 4.003 Å), and is 6.0 Å thick, with its lowest 50% of atoms held. It's a magnet in rev-vdW-DF2, with up to 1.7 μB on an atom, and the learned potentials that proposed its structures take no spin.", "dft": "Plane-wave PAW DFT in our DFT code. Each adsorbed fragment and each step was calculated alone on a slab about 11 to 14 Å wide. Learned potentials proposed poses and paths, and rev-vdW-DF2 gave the structures and the adsorbates' harmonic vibrations. r²SCAN+rVV10, optB88-vdW and RPBE are single points on those. optB88-vdW is close kin to rev-vdW-DF2, so their agreement shows little. RPBE has no dispersion, and can leave a molecule unbound on those structures, which acts as a false barrier to its landing, so its kinetics means little for bulky precursors.", "network": "The steps were listed by rule: the loss of each ligand, the scissions of small fragments, chosen transfers of H and of ligands, and the ways to volatile products. A step outside that list may be faster. A metal complex or silane that any of our cycles doses is taken only in the pose in which it lands, even where a step makes it on the face. Some have a form that is lower by 0.2 to about 2 eV, so such a step can be far too slow. A larger ligand breaks down only by the one or two routes that a rough search with the learned potential PET-MAD found easiest, and takes H in one order. That choice matters: for one Ru precursor, adding other cycles' carbon fragments cut the growth 7 to 600 times, and the precursor's own deposition thousands of times. The co-reactant by itself runs on all this cycle's steps, which depend on the precursor's ligands, so its own deposit, and whether growth counts as self-limited, can differ greatly between cycles on one face.", "rates": "Harmonic transition-state theory, on the adsorbates' own modes less a saddle's lowest, with those under 50 cm⁻¹ raised to that, and ideal gases with their full entropy. There's no tunnelling, and equivalent paths count once. Diffusion and a molecule's landing in its adsorbed state are assumed to have no barrier. An atom joins or leaves a solid, with no barrier, as a bare adatom. On a flat face a lone one usually lies well above the solid, so the last ligand may leave more easily at a real step or island. A metal atom can also do so with one of the face's O, as at a kink, and in a further run with one halogen. Either can give etching, which may or may not be real. Where DFT's layers of a compound film's own elements, or of Al or Zn, gather into islands, atoms also pass straight between those and the solids, which can speed etching as well as growth, though a step's values are a lone adatom's. Other atoms first have to leave theirs.", "simulation": "Our own mean-field rate equations, with 15 sites a nm² and nothing fitted to measurements, ran from the clean face for up to 100 cycles. Residues can go on building up for thousands, so even a growth that isn't marked as still changing may later fall, or stop. By-products never return, one with a metal, Si or B but no C or H leaves no faster than its vapour pressure in that functional allows (where it isn't also a reactant, and the calculated solids and 100 Pa of O2 can make it up; RPBE's is often many powers of ten above the others', and can give false etching), and the face keeps its structure. In a cycle, residues stay on top and block the face, and a solid that their chemical potentials favour is only noted. The precursor was also run by itself, on the steps that all its cycles on this face share, and once more with its metal's carbides, nitrides, oxides and phosphides free to grow and one atomic layer of the film within reach. Any carbon of its own can also become graphite, with no barrier, in a third such run, and in no other. In those three its own O, and its N except on a nitride, are crowded as its other fragments are. No other solid has a surface of its own, so the model can miss the growth of an oxide that ends a real window. The cycles ended sooner only where they repeated exactly, or were very slow to integrate. Any others are marked as still changing if their deposit varied by over 5% plus 0.005 atoms a nm² in the last 30, unless they swing. A swing's mean can depend on the time steps. Bare foreign adatoms that are under 1e-20 a site name no solid, unless the face also holds islands of them, or bare carbon chains.", "crowding": "A fragment's binding weakens as in DFT's layers of it, or of one with the same two or more atoms other than H, and steeply beyond the densest, which a small cell can make too sharp for a large ligand. Any other, and NH3, is raised by the layer's spreading pressure times its van der Waals footprint, and if it's volatile by at most its binding. Any attraction in DFT's layers is left out, unless single atoms gather into islands. A gas with a calculated vapour pressure counts as volatile above 1e-4 Pa, a sharp switch that can itself start or stop the growth. Only this cycle's own layers lend their curves, so another cycle on this face may crowd the same fragment differently. A molecule that may lie on top of the layer takes almost no room, so one that evaporates slowly can pile up past a layer. A metal complex's saddle is raised as its reactants are, and any other by the mean of its two sides. There are no hydrogen bonds between unlike species, so NH3 and H2O are hindered too much. In 5678 of our rev-vdW-DF2 calculations of a fragment or a saddle in a layer of another, made after this rule was chosen, the mean rise was 0.52 eV, and 0.80 eV by this rule, whose mean error was 0.50 eV (77% of the rises' mean size). 40% of those layers were of O, CO, Cl or F, and 75% on pure metals. A full layer can jam, since a step's products need their whole size in it, which can give a false lack of growth. Growth can be very sensitive to those sizes: making one residue 7% smaller cut one cycle's a hundredfold, and giving fragments that differ only in H their own sizes, in place of one, moved some onsets by over 200 K, in several functionals alike. The model also assumes that H crowds only H, that bare metal atoms crowd only each other, that a co-reactant's own O, N, halogen, Si, B, Al or Zn species crowd only each other (but for O beside a halide or oxide precursor), and that all the rest crowd each other. In DFT's layers those groups do crowd each other. The assumption stands in for a real layer's defects and for reactions on top of it, so the groups' amounts can add up to more than a real face holds. One further run has a single group. Where a layer was calculated in two cells, and its lone fragment binds more strongly in the wider one than in the narrower, that gain is left out, as is any smaller repulsion. Once off its Al, the alane's amine is crowded with the precursor's residues, on its own layer's curve, but is raised by at most its binding."}, "checks_against_measurements": ["This model missed our pass mark against published processes (70% of each outcome right, and temperatures within 50 K, better than guessing their median and 75% in order). So did an earlier version, whose cases guided its changes. It ran at its own doses, on flat faces, and is fitted to no case, but wasn't built blind to any. Growth counted, self-limited or not, at any temperature that the paper tried, unless one foreign solid stayed favoured. The figures are rev-vdW-DF2's. Its new cases are too few for a pass. Of 6 processes that grew the metal, it grew it in 3, but all of those are just old cases with one more dose. In 6 that grew an oxide or a nitride, it grew no metal, but nothing else either. For 7 precursors, its temperatures of decomposition were a mean 219 K from the published ones (42% of the absolute temperature; +162 K with its sign), or 120 K (23%; +40 K) if their carbon can become graphite, against 85 K for guessing their median. Many of the published ones are only upper bounds, and one is disputed. On the old cases, which are no test of the changes, it grew the metal in 19 of the 24 that did (RPBE in 4, and rev-vdW-DF2 in 2 if every adsorbate crowds every other), and wrongly in 3 of the 11 that didn't. It was off by 78 K (16%; +58 K) in 18 lowest reported temperatures of growth, against 47 K for guessing, and by 267 K (50%; +255 K) in 8 of decomposition, or 126 K (24%; +37 K) with graphite, against 86 K. Temperatures outside 50 to 650 °C count as those ends, and without graphite 9 of the 15 precursors didn't decompose below 650 °C. Most of the processes that grew the metal burn the ligands of Ru, Rh or Ir, and none confirms the model's growth from a chloride, or of a silicide or an aluminide.", "The model also missed our pass mark on published processes for Co, Cu, Ni, Pt, W and four nitrides, with no silicide or aluminide among them. They were listed beforehand, but the model was then changed after runs on closely related cycles, and a few weren't calculated. In rev-vdW-DF2 it grew the metal in 13 of 15 that did (7 if every adsorbate crowds every other, and 4 in RPBE), though two of those were only a Cu precursor's own decomposition. The count stayed at 13 until more of nitrogen's steps were added, which made it 14, but that came after these results had been seen, so the gain is no test. It grew the metal in just 2 of 12 more that had been set aside as poorer tests. It grew a conducting nitride in 2 of 10 that did, and only from 450 °C. Of 28 that gave an oxide, another nitride or nothing, it wrongly grew the conductor in 11 (4 with that crowding), and nothing in 14. With O₂ or O₃ as the only co-reactant, all 12 processes of Co, Cu, Ni and W really gave oxides, but it gave the metal in 7. It was off by a mean 122 K (23% of the absolute temperature; +89 K with its sign) in 11 lowest reported temperatures of growth, most of all on the nitrides, against 79 K for guessing their median. In 11 temperatures of decomposition, many only bounds and none on Cu or Ni, it was off by 264 K (51%; +264 K), or 135 K (26%; +84 K) with graphite, against 66 K. Those figures count as 650 °C the 2 that didn't grow below that, and the 7 that didn't decompose (1 with graphite).", "Against the tabulated enthalpies of 26 whole reactions of 12 precursors (halides, carbonyls and RuO₄), for each molecule of precursor, the mean absolute error was 1.57 eV (47% of the mean size) in rev-vdW-DF2, 1.59 (47%) in r²SCAN+rVV10, 1.94 (57%) in optB88-vdW and 1.76 (52%) in RPBE. Every one was too far uphill in every method, so the methods' spread doesn't show this error. VASP repeated three of them in all but RPBE, and was a further 0.05 to 0.36 eV uphill (2% to 13% of the error). In rev-vdW-DF2, 93 differences between them of over 0.3 eV (5.1 on average) were 15% off, and 95% had the right sign. So rev-vdW-DF2 missed our pass mark (0.5 eV and 15%). For 3 that burn two precursors' ligands, the mean absolute error was 5.53 eV (8.9% of the mean size) in rev-vdW-DF2, 4.46 (7.1%) in r²SCAN+rVV10, 5.67 (9.1%) in optB88-vdW and 4.88 (7.8%) in RPBE. So rev-vdW-DF2 missed our pass mark (the same).", "Against 15 barriers of small molecules on Ru, Rh, Ir and NiAl, derived from measurements (three are those of functionals that match molecular beams, one of them RPBE), the mean absolute error was 0.41 eV (46% of the mean size) in rev-vdW-DF2, 0.50 (55%) in r²SCAN+rVV10, 0.35 (39%) in optB88-vdW and 0.16 (18%) in RPBE. On average rev-vdW-DF2 put the 7 from the gas 0.56 eV (77%) too low, the 5 splittings on the surface 0.29 eV (31%) too low and the 3 recombinations 0.28 eV (22%) too high. In rev-vdW-DF2, 29 differences between them of over 0.2 eV (0.87 on average) were 58% off, and 86% had the right sign. So rev-vdW-DF2 missed our pass mark (0.2 eV and 25%, with differences under 50% off and 85% right in sign). RPBE met it. Trends between faces are barely tested. No measured case had a halogen, a precursor or a large ligand, or was on Mo or a silicide.", "Against 9 binding energies of H, O and small molecules on Ru, Rh and Ir, derived from measurements, the mean absolute error was 0.33 eV (29% of the mean size) in rev-vdW-DF2, 0.49 (43%) in r²SCAN+rVV10, 0.33 (29%) in optB88-vdW and 0.29 (25%) in RPBE. In rev-vdW-DF2, all of them were too strong. RPBE's error is mostly that of NH₃ and two alkanes, which it binds too weakly or not at all. In rev-vdW-DF2, 7 differences between them of over 0.2 eV (0.61 on average) were 25% off, and 100% had the right sign. So rev-vdW-DF2 missed our pass mark (0.2 eV and 25%, with differences under 50% off and 85% right in sign). Trends between faces are barely tested. No measured case had a halogen, a precursor or a large ligand, or was on Mo or a compound."], "this_network": {"fragments": 79, "steps": {"with a saddle": 106, "with no saddle on their lowest proposed path": 1, "with an estimated top": 2, "dropped, since a fragment of theirs falls apart by itself": 2, "left out for want of a value": 1}, "layers": 14, "left_out": ["CH3NH2* → CH3* + NH2*"]}, "how_steps_are_given": "Each functional's list is the reaction energy and the barrier (electronic, in eV), and log10 of the rate constant per second at 200, 300 and 400 °C. All are for the bare face, and count from reactants that lie apart, so crowding changes them. A rate is the constant times each reactant's coverage, and a landing's is for one site at its dose's pressure. The bonds and the prefactor are rev-vdW-DF2's, and the prefactor goes with the electronic barrier at 300 °C. The lists of fastest steps rank only scissions, chosen transfers and desorption, and not additions or most other reverse steps, which may be faster.", "cycle": {"simulation": "rev-vdW-DF2's at 300 °C", "outcome": "the cycles deposit an excess of the co-reactant's metal, off the film's composition, with solid AlN favoured; the co-reactant by itself, from the clean face, goes on depositing its own metal", "its last cycle's balance for each Co atom, to two figures, without traces but with side reactions, which an endless supply of gas can make huge": "Co(Me-amd)2(g) + 2.4e+07 AlH3(N(CH3)3)(g) → 2.4e+07 Al(s) + Co(s) + 0.11 AlH2(Me-amd)(g) + 2.4e+07 N(CH3)3(g) + 6.8 C2H4(g) + 8.8 HCN(g) + 3.6e+07 H2(g) + 0.22 CH4(g)", "route": "One closed route along that cycle's net flows, for one unit of Co. Others run beside it, so its net reaction needn't be the balance. On balance this route takes up no AlH3(N(CH3)3).", "net": {"reaction": "Co(Me-amd)2(g) → Co(s) + 2 C2H4(g) + 4 HCN(g) + 3 H2(g)", "electronic energy, and free energy at 200, 300 and 400 °C with each gas at 1 bar, in eV": {"rev-vdW-DF2": [6.91, 0.45, -0.66, -1.78], "r²SCAN+rVV10": [7.74, 1.28, 0.16, -0.96], "optB88-vdW": [6.65, 0.2, -0.92, -2.04], "RPBE": [5.41, -1.05, -2.17, -3.29]}, "agreement": "The functionals disagree on the sign at 300 °C, where they differ by up to 2.33 eV, or 238% of its mean size.", "by_other_methods": {"about": "Enthalpy at 298 K, partly from measurement. The gases and the solid's free atoms are in each method, in Gaussians, with rev-vdW-DF2's vibrations. The atoms condense by their elements' measured enthalpies of sublimation (CRC Handbook, 2000), and a compound forms from its elements in rev-vdW-DF2. It has no spin–orbit coupling, whose lowering of a heavy atom would put deposition further downhill. No rate or simulation uses it. Against the tabulated enthalpies of 12 reductions of gaseous halides and oxides by H₂, the mean absolute error was 0.46 eV (20% of the mean size) in ωB97M-V, 0.55 (23%) in ωB97M(2) and 0.35 (15%) in CCSD(T). So ωB97M-V missed our pass mark (0.5 eV and 15%). On the 26 reactions by which the slabs' methods were checked, the mean absolute error was 0.72 eV (21% of the mean size) in ωB97M-V, 0.85 (25%) in ωB97M(2) and 0.32 (9.4%) in CCSD(T). On the 3 that burn ligands, the mean absolute error was 1.68 eV (2.7% of the mean size) in ωB97M-V, 1.68 (2.7%) in ωB97M(2) and 0.32 (2.1%) in CCSD(T) (on the 1 that gave a value). No scored case had Rh or Ir. The double hybrid ωB97M(2) can break down on Ni and Co complexes: it gives 4.0 eV for Ni(CO)4 → Ni + 4 CO, over twice CCSD(T)'s 1.9. No scored case had Co.", "enthalpy_at_25_°C_eV": {"ωB97M-V": 5.44, "ωB97M(2)": 5.35}}}, "doses": [{"dose": "Co(Me-amd)2", "sum": "Al(s) + Co(Me-amd)2(g) → Co(s) + Al(Me-amd)* + CNC(CH3)NC* + 3 H2(g)", "steps": [{"step": "Co(Me-amd)2(g) → Co(Me-amd)2*", "rev-vdW-DF2": [-3.46, 0.0, 3.7, 3.7, 3.7], "r²SCAN+rVV10": [-3.56, 0.0, 3.7, 3.7, 3.7], "optB88-vdW": [-3.42, 0.0, 3.7, 3.7, 3.7], "RPBE": [0.11, 0.11, -9.7, -9.4, -9.1]}, {"step": "Co(Me-amd)2* → Co(CH3NC(CH3)NCH2)(Me-amd)* + H*", "rev-vdW-DF2": [-0.06, 0.66, 7.4, 8.3, 9.0], "r²SCAN+rVV10": [0.13, 0.83, 5.5, 6.8, 7.7], "optB88-vdW": [0.06, 0.78, 6.1, 7.3, 8.1], "RPBE": [0.32, 1.0, 3.8, 5.4, 6.5], "bonds_at_the_saddle": "C–H 1.49 Å", "log10_prefactor": 14.2}, {"step": "Co(CH3NC(CH3)NCH2)(Me-amd)* → Co(Me-amd)* + CH3NC(CH3)NCH2*", "rev-vdW-DF2": [0.12, 0.94, 4.4, 6.2, 7.4], "r²SCAN+rVV10": [-0.26, 0.5, 9.1, 10.0, 10.7], "optB88-vdW": [0.0, 0.89, 4.9, 6.6, 7.7], "RPBE": [-0.83, 0.72, 6.8, 8.1, 9.1], "bonds_at_the_saddle": "Co–N 3.36 Å", "log10_prefactor": 14.4}, {"step": "Co(Me-amd)* → Co* + Me-amd*", "rev-vdW-DF2": [0.01, 0.22, 10.8, 11.1, 11.4], "r²SCAN+rVV10": [-0.04, 0.31, 9.8, 10.4, 10.8], "optB88-vdW": [0.03, 0.2, 11.0, 11.3, 11.6], "RPBE": [0.01, 0.17, 11.2, 11.5, 11.7], "bonds_at_the_saddle": "Co–N 2.85 Å", "log10_prefactor": 13.1}, {"step": "CH3NC(CH3)NCH2* → CH3NC(CH3)NCH* + H*", "rev-vdW-DF2": [-0.24, 0.3, 11.1, 11.5, 11.8], "r²SCAN+rVV10": [-0.26, 0.26, 11.6, 11.9, 12.1], "optB88-vdW": [-0.15, 0.42, 9.9, 10.5, 10.9], "RPBE": [-0.13, 0.43, 9.8, 10.4, 10.8], "bonds_at_the_saddle": "C–H 1.58 Å", "log10_prefactor": 14.2}, {"step": "CH3NC(CH3)NCH* → CH3NC(CH3)NC* + H*", "rev-vdW-DF2": [-0.18, 1.0, 3.0, 4.6, 5.7], "r²SCAN+rVV10": [-0.09, 1.31, -0.3, 1.9, 3.4], "optB88-vdW": [-0.19, 1.11, 1.9, 3.7, 4.9], "RPBE": [-0.34, 1.42, -1.4, 0.9, 2.6], "bonds_at_the_saddle": "C–H 1.62 Å", "log10_prefactor": 13.4}, {"step": "CH3NC(CH3)NC* → CH2NC(CH3)NC* + H*", "rev-vdW-DF2": [0.01, 0.74, 5.8, 7.0, 7.8], "r²SCAN+rVV10": [-0.23, 0.78, 5.4, 6.6, 7.5], "optB88-vdW": [0.17, 0.86, 4.5, 5.9, 6.8], "RPBE": [0.43, 0.99, 3.1, 4.7, 5.8], "bonds_at_the_saddle": "C–H 1.54 Å", "log10_prefactor": 13.5}, {"step": "CH2NC(CH3)NC* → CHNC(CH3)NC* + H*", "rev-vdW-DF2": [-0.24, 0.38, 10.2, 10.7, 11.1], "r²SCAN+rVV10": [0.02, 0.54, 8.5, 9.3, 9.9], "optB88-vdW": [-0.21, 0.42, 9.7, 10.3, 10.8], "RPBE": [-0.25, 0.46, 9.3, 10.0, 10.5], "bonds_at_the_saddle": "C–H 1.59 Å", "log10_prefactor": 14.0}, {"step": "CHNC(CH3)NC* → CNC(CH3)NC* + H*", "rev-vdW-DF2": [-0.55, 0.23, 12.5, 12.8, 13.0], "r²SCAN+rVV10": [-0.6, 0.12, 13.0, 13.1, 13.1], "optB88-vdW": [-0.53, 0.27, 12.1, 12.4, 12.7], "RPBE": [-0.7, 0.07, 13.0, 13.1, 13.1], "bonds_at_the_saddle": "C–H 1.39 Å", "log10_prefactor": 14.8}, {"step": "Al(s) → Al*", "reaction_energy_eV": {"rev-vdW-DF2": -0.34, "r²SCAN+rVV10": 0.01, "optB88-vdW": -0.41, "RPBE": 0.01}}, {"step": "Co* → Co(s)", "reaction_energy_eV": {"rev-vdW-DF2": -1.03, "r²SCAN+rVV10": -0.95, "optB88-vdW": -0.98, "RPBE": -0.94}}, {"step": "Al* + H* → AlH*", "rev-vdW-DF2": [0.13, 0.78, 5.2, 6.6, 7.6], "r²SCAN+rVV10": [-0.06, 0.65, 6.6, 7.8, 8.6], "optB88-vdW": [0.06, 0.73, 5.7, 7.1, 8.0], "RPBE": [-0.09, 0.67, 6.3, 7.6, 8.4], "bonds_at_the_saddle": "Al–H 1.64 Å", "log10_prefactor": 13.5}, {"step": "AlH* + Me-amd* → AlH(Me-amd)*", "rev-vdW-DF2": [-0.81, 0.14, 10.0, 10.2, 10.3], "r²SCAN+rVV10": [-0.76, 0.2, 9.4, 9.7, 9.9], "optB88-vdW": [-0.83, 0.21, 9.3, 9.6, 9.9], "RPBE": [-1.55, 0.55, 5.7, 6.6, 7.3], "bonds_at_the_saddle": "Al–N 2.57 Å", "log10_prefactor": 11.4}, {"step": "AlH(Me-amd)* → Al(Me-amd)* + H*", "rev-vdW-DF2": [-0.12, 0.75, 3.7, 5.0, 6.0], "r²SCAN+rVV10": [-0.18, 0.72, 4.0, 5.3, 6.2], "optB88-vdW": [-0.09, 0.76, 3.6, 4.9, 5.9], "RPBE": [-0.15, 1.09, 0.1, 2.1, 3.5], "bonds_at_the_saddle": "Al–H 2.13 Å", "log10_prefactor": 11.6}, {"step": "2 H* → H2*, with no saddle by assumption", "times": "3", "note": "Many starts of H2* fell apart as they relaxed on the learned potential PET-MAD, so the simulation lets it split and rejoin with no saddle, beside any path that has one. DFT didn't test that.", "reaction_energy_eV": {"rev-vdW-DF2": 0.81, "r²SCAN+rVV10": 0.94, "optB88-vdW": 0.78, "RPBE": 0.78}}, {"step": "H2* → H2(g)", "times": "3", "rev-vdW-DF2": [0.29, 0.29, 11.6, 12.0, 12.3], "r²SCAN+rVV10": [0.34, 0.34, 11.0, 11.6, 11.9], "optB88-vdW": [0.22, 0.22, 12.4, 12.7, 12.9], "RPBE": [0.02, 0.02, 13.0, 13.1, 13.1], "log10_prefactor": 14.6}]}, {"dose": "AlH3(N(CH3)3)", "sum": "Al(Me-amd)* + CNC(CH3)NC* → Al(s) + 2 C2H4(g) + 4 HCN(g)", "steps": [{"step": "Al(Me-amd)* → Al* + Me-amd*", "rev-vdW-DF2": [0.8, 1.02, 0.0, 1.9, 3.2], "r²SCAN+rVV10": [1.0, 1.37, -3.7, -1.2, 0.6], "optB88-vdW": [0.87, 1.06, -0.3, 1.6, 2.9], "RPBE": [1.79, 1.96, -10.0, -6.4, -3.9], "bonds_at_the_saddle": "Al–N 2.78 Å", "log10_prefactor": 10.9}, {"step": "Me-amd* → CH3NC(CH3)NCH2* + H*", "rev-vdW-DF2": [-0.08, 0.61, 8.0, 8.9, 9.5], "r²SCAN+rVV10": [0.13, 0.75, 6.4, 7.6, 8.4], "optB88-vdW": [-0.01, 0.71, 6.9, 8.0, 8.8], "RPBE": [0.08, 0.76, 6.4, 7.5, 8.4], "bonds_at_the_saddle": "C–H 1.53 Å", "log10_prefactor": 14.2}, {"step": "CH3NC(CH3)NCH2* → CH3NC(CH3)NCH* + H*", "values": "as above"}, {"step": "CH3NC(CH3)NCH* → CH3NC(CH3)NC* + H*", "values": "as above"}, {"step": "CH3NC(CH3)NC* → CH2NC(CH3)NC* + H*", "values": "as above"}, {"step": "CH2NC(CH3)NC* → CHNC(CH3)NC* + H*", "values": "as above"}, {"step": "CHNC(CH3)NC* → CNC(CH3)NC* + H*", "values": "as above"}, {"step": "CNC(CH3)NC* → CNC(CH2)NC* + H*", "times": "2", "rev-vdW-DF2": [0.61, 1.38, -1.5, 0.8, 2.4], "r²SCAN+rVV10": [0.6, 1.53, -3.1, -0.5, 1.3], "optB88-vdW": [0.64, 1.55, -3.3, -0.7, 1.1], "RPBE": [0.74, 2.1, -9.2, -5.5, -3.0], "bonds_at_the_saddle": "C–H 1.53 Å", "log10_prefactor": 13.0}, {"step": "CNC(CH2)NC* → CH2CNC* + CN*", "times": "2", "rev-vdW-DF2": [0.28, 1.16, 0.7, 2.7, 4.1], "r²SCAN+rVV10": [0.17, 1.3, -0.8, 1.5, 3.1], "optB88-vdW": [0.38, 1.28, -0.6, 1.7, 3.2], "RPBE": [0.86, 1.76, -5.8, -2.6, -0.4], "bonds_at_the_saddle": "N–C 1.98 Å", "log10_prefactor": 12.9}, {"step": "CH2CNC* → CH2C* + CN*", "times": "2", "rev-vdW-DF2": [-0.82, 0.32, 10.4, 11.0, 11.4], "r²SCAN+rVV10": [-1.02, 0.19, 11.8, 12.2, 12.4], "optB88-vdW": [-0.85, 0.3, 10.6, 11.2, 11.6], "RPBE": [-0.83, 0.27, 11.0, 11.5, 11.8], "bonds_at_the_saddle": "N–C 1.78 Å", "log10_prefactor": 13.9}, {"step": "CH2C* + H* → CH2CH*", "times": "2", "rev-vdW-DF2": [0.31, 0.54, 7.5, 8.5, 9.2], "r²SCAN+rVV10": [0.21, 0.62, 6.6, 7.8, 8.6], "optB88-vdW": [0.3, 0.56, 7.3, 8.3, 9.1], "RPBE": [0.27, 0.56, 7.3, 8.4, 9.1], "bonds_at_the_saddle": "C–H 1.60 Å", "log10_prefactor": 13.3}, {"step": "CH2CH* + H* → C2H4*", "times": "2", "rev-vdW-DF2": [-0.03, 0.49, 7.9, 8.9, 9.5], "r²SCAN+rVV10": [-0.16, 0.5, 7.9, 8.8, 9.5], "optB88-vdW": [-0.08, 0.53, 7.5, 8.5, 9.2], "RPBE": [-0.15, 0.53, 7.4, 8.5, 9.2], "bonds_at_the_saddle": "C–H 1.67 Å", "log10_prefactor": 13.2}, {"step": "C2H4* → C2H4(g)", "times": "2", "rev-vdW-DF2": [1.15, 1.15, 4.5, 6.6, 8.0], "r²SCAN+rVV10": [1.33, 1.33, 2.7, 5.1, 6.7], "optB88-vdW": [1.04, 1.04, 5.7, 7.6, 8.9], "RPBE": [0.28, 0.28, 13.0, 13.1, 13.1], "log10_prefactor": 16.7}, {"step": "CN* + H* → HCN*", "times": "4", "rev-vdW-DF2": [-0.03, 0.89, 4.2, 5.9, 7.0], "r²SCAN+rVV10": [0.04, 1.07, 2.4, 4.3, 5.7], "optB88-vdW": [-0.03, 0.91, 4.0, 5.7, 6.9], "RPBE": [-0.04, 0.91, 4.0, 5.7, 6.9], "bonds_at_the_saddle": "C–H 1.60 Å", "log10_prefactor": 13.7}, {"step": "HCN* → HCN(g)", "times": "4", "rev-vdW-DF2": [1.91, 1.91, -3.1, 0.4, 2.8], "r²SCAN+rVV10": [2.08, 2.08, -4.9, -1.1, 1.5], "optB88-vdW": [1.76, 1.76, -1.4, 1.7, 3.9], "RPBE": [1.01, 1.01, 6.5, 8.3, 9.5], "log10_prefactor": 17.2}, {"step": "Al* → Al(s)", "reaction_energy_eV": {"rev-vdW-DF2": 0.34, "r²SCAN+rVV10": -0.01, "optB88-vdW": 0.41, "RPBE": -0.01}}]}]}, "competing_reactions": {"fastest_steps_of_each_reactant_and_ligand": {"Co(Me-amd)2*": [{"step": "Co(Me-amd)2* → Co(CH3NC(CH3)NCH2)(Me-amd)* + H*", "values": "as above"}, {"step": "Co(Me-amd)2* → Co(Me-amd)* + Me-amd*", "rev-vdW-DF2": [0.13, 1.0, 4.1, 5.9, 7.2], "r²SCAN+rVV10": [-0.25, 0.67, 7.6, 8.8, 9.6], "optB88-vdW": [0.07, 0.94, 4.6, 6.4, 7.6], "RPBE": [-0.59, 0.7, 7.3, 8.5, 9.4], "bonds_at_the_saddle": "Co–N 2.70 Å", "log10_prefactor": 14.7}, {"step": "Co(Me-amd)2* + H* → Co(Me-amd)* + HMe-amd*", "rev-vdW-DF2": [0.54, 1.95, -5.2, -1.6, 0.9], "r²SCAN+rVV10": [0.25, 1.79, -3.4, -0.2, 2.1], "optB88-vdW": [0.5, 1.93, -4.9, -1.4, 1.1], "RPBE": [-0.04, 1.48, -0.2, 2.5, 4.4], "bonds_at_the_saddle": "Co–N 3.67 Å, N–H 1.38 Å", "log10_prefactor": 15.6}, {"step": "Co(Me-amd)2* → Co(Me-amd)2(g)", "rev-vdW-DF2": [3.46, 3.46, -11.6, -5.3, -0.8], "r²SCAN+rVV10": [3.56, 3.56, -12.6, -6.1, -1.6], "optB88-vdW": [3.42, 3.42, -11.2, -4.9, -0.5], "RPBE": [-0.11, 0.0, 13.0, 13.1, 13.1], "log10_prefactor": 25.2}], "AlH3(N(CH3)3)*": [{"step": "AlH3(N(CH3)3)* → AlH2(N(CH3)3)* + H*", "rev-vdW-DF2": [-0.14, 0.04, 13.0, 13.1, 13.1], "r²SCAN+rVV10": [-0.16, 0.07, 13.0, 13.1, 13.1], "optB88-vdW": [-0.11, 0.06, 13.0, 13.1, 13.1], "RPBE": [-0.14, 0.06, 13.0, 13.1, 13.1], "bonds_at_the_saddle": "Al–H 2.18 Å", "log10_prefactor": 13.4}, {"step": "AlH3(N(CH3)3)* → AlH(N(CH3)3)* + 2 H*, with no saddle by assumption", "note": "Many starts of AlH3(N(CH3)3)* fell apart as they relaxed on the learned potential PET-MAD, so the simulation lets it split and rejoin with no saddle, beside any path that has one. DFT didn't test that.", "reaction_energy_eV": {"rev-vdW-DF2": -0.26, "r²SCAN+rVV10": -0.26, "optB88-vdW": -0.2, "RPBE": -0.28}}, {"step": "AlH3(N(CH3)3)* → AlH3* + N(CH3)3*", "note": "Its lowest proposed path only rose, with no saddle, so the barrier is a lower bound for that path.", "rev-vdW-DF2": [0.85, 1.57, -2.1, 0.7, 2.6], "r²SCAN+rVV10": [0.85, 1.75, -4.0, -0.9, 1.3], "optB88-vdW": [0.84, 1.58, -2.3, 0.5, 2.5], "RPBE": [1.25, 1.25, 0.3, 2.6, 4.2], "log10_prefactor": 14.4}, {"step": "AlH3(N(CH3)3)* → AlH3(N(CH3)3)(g)", "rev-vdW-DF2": [2.9, 2.9, -13.1, -7.9, -4.2], "r²SCAN+rVV10": [3.05, 3.05, -14.7, -9.1, -5.3], "optB88-vdW": [2.74, 2.74, -11.5, -6.5, -3.0], "RPBE": [1.69, 1.69, -0.3, 2.7, 4.8], "log10_prefactor": 17.6}], "Me-amd*": [{"step": "Me-amd* → CH3NC(CH3)NCH2* + H*", "values": "as above"}], "N(CH3)3*": [{"step": "N(CH3)3* → N(CH3)3(g)", "rev-vdW-DF2": [1.01, 1.01, 6.8, 8.5, 9.6], "r²SCAN+rVV10": [1.21, 1.21, 4.7, 6.8, 8.2], "optB88-vdW": [1.09, 1.09, 6.0, 7.8, 9.1], "RPBE": [-0.08, 0.0, 13.0, 13.1, 13.1], "log10_prefactor": 17.4}, {"step": "N(CH3)3* → CH3N(CH2)CH3* + H*", "rev-vdW-DF2": [-0.13, 0.84, 5.3, 6.6, 7.5], "r²SCAN+rVV10": [-0.14, 0.97, 3.9, 5.4, 6.5], "optB88-vdW": [0.03, 0.95, 4.1, 5.6, 6.7], "RPBE": [0.21, 1.06, 2.9, 4.6, 5.8], "bonds_at_the_saddle": "C–H 1.52 Å", "log10_prefactor": 13.9}]}, "the_precursor_alone": {"about": "One dose and purge of the precursor on the clean face at 400 °C, in rev-vdW-DF2's simulation.", "gases_given_off_less_taken_up_per_nm2": {"H2(g)": 25, "HCN(g)": 14, "Co(Me-amd)2(g)": -3.5}, "left_on_each_nm2": {"C*": 14, "C2*": 0.052}, "one_of_its_routes": "Co(Me-amd)2(g) → Co(s) + 4 HCN(g) + 7 H2(g) + 4 C*", "steps": [{"step": "Co(Me-amd)2(g) → Co(Me-amd)2*", "values": "as above"}, {"step": "Co(Me-amd)2* → Co(CH3NC(CH3)NCH2)(Me-amd)* + H*", "values": "as above"}, {"step": "Co(CH3NC(CH3)NCH2)(Me-amd)* → Co(Me-amd)* + CH3NC(CH3)NCH2*", "values": "as above"}, {"step": "Co(Me-amd)* → Co* + Me-amd*", "values": "as above"}, {"step": "Me-amd* → CH3NC(CH3)NCH2* + H*", "values": "as above"}, {"step": "CH3NC(CH3)NCH2* → CH3NC(CH3)NCH* + H*", "times": "2", "values": "as above"}, {"step": "CH3NC(CH3)NCH* → CH3NC(CH3)NC* + H*", "times": "2", "values": "as above"}, {"step": "CH3NC(CH3)NC* → CH2NC(CH3)NC* + H*", "times": "2", "values": "as above"}, {"step": "CH2NC(CH3)NC* → CHNC(CH3)NC* + H*", "times": "2", "values": "as above"}, {"step": "CHNC(CH3)NC* → CNC(CH3)NC* + H*", "times": "2", "values": "as above"}, {"step": "CNC(CH3)NC* → CNC(CH2)NC* + H*", "times": "2", "values": "as above"}, {"step": "CNC(CH2)NC* → CH2CNC* + CN*", "times": "2", "values": "as above"}, {"step": "CH2CNC* → CH2C* + CN*", "times": "2", "values": "as above"}, {"step": "CH2C* → CHC* + H*", "times": "2", "rev-vdW-DF2": [-0.21, 0.66, 7.3, 8.3, 8.9], "r²SCAN+rVV10": [-0.42, 0.54, 8.5, 9.3, 9.8], "optB88-vdW": [-0.1, 0.79, 5.9, 7.1, 8.0], "RPBE": [-0.03, 0.85, 5.3, 6.6, 7.5], "bonds_at_the_saddle": "C–H 1.37 Å", "log10_prefactor": 14.0}, {"step": "CHC* → CH* + C*", "times": "2", "rev-vdW-DF2": [0.49, 1.36, -1.0, 1.4, 3.2], "r²SCAN+rVV10": [1.23, 1.84, -6.2, -2.9, -0.5], "optB88-vdW": [0.47, 1.36, -1.1, 1.3, 3.1], "RPBE": [0.66, 1.48, -2.4, 0.3, 2.2], "bonds_at_the_saddle": "C–C 1.91 Å", "log10_prefactor": 13.3}, {"step": "CH* → C* + H*", "times": "2", "rev-vdW-DF2": [0.28, 1.03, 3.3, 5.1, 6.3], "r²SCAN+rVV10": [0.4, 1.22, 1.3, 3.4, 4.9], "optB88-vdW": [0.33, 1.09, 2.7, 4.5, 5.9], "RPBE": [0.44, 1.2, 1.6, 3.6, 5.1], "bonds_at_the_saddle": "C–H 1.66 Å", "log10_prefactor": 14.2}, {"step": "CN* + H* → HCN*", "times": "4", "values": "as above"}, {"step": "HCN* → HCN(g)", "times": "4", "values": "as above"}, {"step": "2 H* → H2*, with no saddle by assumption", "times": "7", "values": "as above"}, {"step": "H2* → H2(g)", "times": "7", "values": "as above"}, {"step": "Co* → Co(s)", "values": "as above"}]}, "by_thermodynamics": {"about": "Each reactant's most favourable overall reaction by itself or with the film, whatever its rate, among the calculated solids and this network's gases, by rev-vdW-DF2's free energy at 300 °C.", "Co(Me-amd)2": {"reaction": "Co(Me-amd)2(g) → Co(s) + 7/2 C(s) + 2 N2(g) + 9/2 CH4(g)", "electronic energy, and free energy at 200, 300 and 400 °C with each gas at 1 bar, in eV": {"rev-vdW-DF2": [-3.82, -7.5, -8.17, -8.82], "r²SCAN+rVV10": [-3.8, -7.48, -8.15, -8.8], "optB88-vdW": [-3.9, -7.58, -8.25, -8.9], "RPBE": [-4.54, -8.22, -8.89, -9.55]}, "agreement": "The functionals agree on the sign at 300 °C, where they differ by up to 0.74 eV, or 9% of its mean size."}, "AlH3(N(CH3)3)": {"reaction": "AlH3(N(CH3)3)(g) → AlN(s) + 3 CH4(g)", "electronic energy, and free energy at 200, 300 and 400 °C with each gas at 1 bar, in eV": {"rev-vdW-DF2": [-4.87, -5.97, -6.21, -6.44], "r²SCAN+rVV10": [-5.29, -6.39, -6.63, -6.86], "optB88-vdW": [-4.94, -6.04, -6.27, -6.5], "RPBE": [-4.98, -6.09, -6.32, -6.55]}, "agreement": "The functionals agree on the sign at 300 °C, where they differ by up to 0.42 eV, or 7% of its mean size."}}, "decomposition_in_the_gas": {"method": "Single points in Gaussian bases in our DFT code, on PBE0-D3(BJ) structures, for the single steps that a search with the learned potential OrbMol-v2 found likeliest. Saddles have transition-state theory's rates, and bonds that break without one a ceiling, from rejoining at every collision. The rates are for 10 Pa of the vapour in 100 Pa of N2, and are forward ones alone, so less is lost where the products rejoin. Surfaces, chains and routes of several steps aren't counted, and can be far faster. Against 5 measured rates of silanes' and aluminium alkyls' eliminations at high pressure, the rates were off by a mean factor of 18.1 in ωB97M-V, 19.8 in PBE0-D3(BJ) and 86.0 in r²SCAN-D4. As free-energy barriers, in ωB97M-V, 8 differences between them of over 0.2 eV (0.68 on average) were 29% off, and 100% had the right sign. So ωB97M-V missed our pass mark (tenfold, with differences under 50% off and 85% right in sign). No transition metal's rate was checked, nor the slowing at low pressure. These rates aren't in the simulation.", "Co(Me-amd)2": {"fastest_at_400_°C": "Co(Me-amd)2 → CoH(Me-amd) + CH3NC(CH3)NCH2", "log10 of a ceiling on the calculated channels' forward rate per second at 200, 300 and 400 °C": {"ωB97M-V": [-8.4, -3.3, 0.2], "PBE0-D3(BJ)": [-9.8, -4.4, -0.7], "r²SCAN-D4": [-8.3, -3.6, -0.1], "ωB97M(2)": [-9.2, -4.0, -0.3]}}, "AlH3(N(CH3)3)": {"fastest_at_400_°C": "AlH3(N(CH3)3) → AlH3 + N(CH3)3", "log10 of a ceiling on the calculated channels' forward rate per second at 200, 300 and 400 °C": {"ωB97M-V": [2.3, 4.2, 5.3], "PBE0-D3(BJ)": [2.3, 4.2, 5.3], "r²SCAN-D4": [2.0, 4.1, 5.2], "ωB97M(2)": [2.2, 4.2, 5.3], "CCSD(T)": [2.1, 4.1, 5.3]}}}}, "simulated_growth": {"about": "Simulated every 25 °C. Growth is the metal's atoms a nm² in the last cycle, and counts from 0.15. It's unlimited, as in chemical vapour deposition, if it's over 30 or if a dose of the precursor by itself still deposits over a quarter as much after 200 to 1,900 s of it, on the shared steps, which lack any traps or routes that this cycle's add. That deposit may then still be changing, by tenfold or more. What one reactant deposits otherwise is named at about that share, and etching is a net loss of the metal. Such rates assume an endless supply of gas. Self-limited growth needn't be saturated, since the cycle may clear the residues that stop a reactant by itself. A window is where growth is self-limited, the metal's share of the deposit is within 9 at.% of the film's, the precursor doesn't go on depositing with its residues, and no foreign solid is named. One is named only if it's favoured at the end of every dose (in unlimited growth, of the precursor's), among the elements and the incomplete set of compounds, nearly all binary, that were calculated. The face also has to hold over one atom a nm² of each of its foreign elements, even if only in whole ligands, so a solid may be favoured within a window too. Of several, the one that gains most for each of its atoms is named, though another may be more stable. All four functionals put every checked deposition from a halide, a carbonyl or RuO4 too far uphill, by about half of its enthalpy's mean size, so a lack of growth, or etching, may be false even where they agree.", "doubt": "The precursor's carbon has no sink in the model's main runs, so any that stays shuts the face, and limits the growth by assumption. A lack of deposition by the precursor alone, or a window's upper end, is therefore no sign that it's stable. In the other limit, if its carbon can also become graphite with no barrier, which may be too easy, the precursor alone first goes on depositing at 250 °C in rev-vdW-DF2. Only bare C atoms and chains become graphite, so any other fragments can jam the face, and delay that by over 100 K. Each functional takes free Co(Me-amd)2 at its own lowest spin, with 1 unpaired electron in rev-vdW-DF2, but 3 in r²SCAN+rVV10. On the face they all began from rev-vdW-DF2's spin, so one that favours another may bind it too weakly, by up to several tenths of an eV. Near or below the simulated amounts of C*, DFT's layers rebuild the face or react, so their saturation is unsure, and a real face may go on reacting.", "rev-vdW-DF2": {"outcomes": {"50 °C": "the cycles deposit an excess of the co-reactant's metal, with solid AlN favoured; the co-reactant by itself, from the clean face, goes on depositing its own metal", "75 °C": "the cycles deposit an excess of the co-reactant's metal, with solid CoAl favoured; the co-reactant by itself, from the clean face, goes on depositing its own metal", "100 to 275 °C": "the cycles deposit an excess of the co-reactant's metal, with solid AlN favoured; the co-reactant by itself, from the clean face, goes on depositing its own metal", "300 to 550 °C": "the cycles deposit an excess of the co-reactant's metal, off the film's composition, with solid AlN favoured; the co-reactant by itself, from the clean face, goes on depositing its own metal", "575 to 650 °C": "the cycles deposit an excess of the co-reactant's metal, off the film's composition, with solid C favoured; the co-reactant by itself, from the clean face, goes on depositing its own metal"}, "°C": [100, 150, 200, 250, 300, 350, 400], "Co in a cycle": [0, 0, 0, 0, 0.49, 1.5, 2.6], "Al in a cycle": [1200, 32000, 410000, 3300000, 12000000, 11000000, 11000000], "Co from the precursor alone, with no sink for its carbon": [0, 0, 0, 0, 0, 0, 0], "Co from the precursor alone, if its residues can form solids, and its carbon graphite, with no barrier": [0, 0, 0, 0.4, 1.8, 12, 78], "atoms from AlH3(N(CH3)3) alone, in one dose after a long exposure of the clean face": [1200, 32000, 410000, 3300000, 12000000, 11000000, 11000000], "C left in broken ligands by its first dose": [12, 12, 12, 11, 9.8, 14, 14]}, "r²SCAN+rVV10": {"outcomes": {"50 to 75 °C": "no growth of Co, with solid C favoured; the co-reactant by itself, from the clean face, goes on depositing its own metal", "100 °C": "no growth of Co, with solid AlN favoured; the co-reactant by itself, from the clean face, goes on depositing its own metal", "125 to 300 °C": "the cycles deposit an excess of the co-reactant's metal, with solid AlN favoured; the co-reactant by itself, from the clean face, goes on depositing its own metal", "325 to 450 °C": "the cycles deposit an excess of the co-reactant's metal, off the film's composition, with solid AlN favoured; the co-reactant by itself, from the clean face, goes on depositing its own metal", "475 to 650 °C": "the cycles deposit an excess of the co-reactant's metal, off the film's composition, with solid C favoured; the co-reactant by itself, from the clean face, goes on depositing its own metal"}, "°C": [100, 150, 200, 250, 300, 350, 400], "Co in a cycle": [0.011, 0.0051, 0, 0, 0, 0.89, 1.4], "Al in a cycle": [0.21, 29000, 270000, 1600000, 8300000, 11000000, 11000000], "Co from the precursor alone, with no sink for its carbon": [0.0061, 0, 0, 0, 0, 0, 0], "Co from the precursor alone, if its residues can form solids, and its carbon graphite, with no barrier": [0.0061, 0, 0, 0.0067, 0.32, 2.2, 9.3], "atoms from AlH3(N(CH3)3) alone, in one dose after a long exposure of the clean face": [1800, 30000, 270000, 1600000, 12000000, 11000000, 11000000], "still_changing_in_the_last_cycle": "125 °C", "C left in broken ligands by its first dose": [12, 12, 12, 12, 12, 8.2, 9.5], "at_100_°C_where_the_cycles_give_no_growth": {"left_on_each_nm2": {"Al*": 15, "Al(Me-amd)*": 2.9, "CH3NC(CH3)NCH*": 2.0, "H*": 1.9}, "most_limiting_step": "AlH(N(CH3)3)* → AlH* + N(CH3)3*, in the dose and purge of AlH3(N(CH3)3). Its barrier on the bare face is 0.79 eV. Made ten times faster both ways, it raises the growth a few cycles later from 0.011 to 0.13, the most of 16 tried that pile up no residue. Over the last 20 of 200 more cycles the mean growth is 0.14 with that haste, and 0.0089 without."}}, "optB88-vdW": {"outcomes": {"50 to 100 °C": "the cycles deposit an excess of the co-reactant's metal, with solid CoAl favoured; the co-reactant by itself, from the clean face, goes on depositing its own metal", "125 to 300 °C": "the cycles deposit an excess of the co-reactant's metal, with solid AlN favoured; the co-reactant by itself, from the clean face, goes on depositing its own metal", "325 to 400 °C": "the cycles deposit an excess of the co-reactant's metal, off the film's composition, with solid AlN favoured; the co-reactant by itself, from the clean face, goes on depositing its own metal", "425 to 650 °C": "the cycles deposit an excess of the co-reactant's metal, off the film's composition, with solid C favoured; the co-reactant by itself, from the clean face, goes on depositing its own metal"}, "°C": [100, 150, 200, 250, 300, 350, 400], "Co in a cycle": [0, 0, 0, 0, 0.084, 1.9, 2.4], "Al in a cycle": [6600, 140000, 1600000, 11000000, 12000000, 11000000, 11000000], "Co from the precursor alone, with no sink for its carbon": [0, 0, 0, 0.02, 0, 0, 0], "Co from the precursor alone, if its residues can form solids, and its carbon graphite, with no barrier": [0, 0, 0, 0.052, 0.79, 2.6, 14], "atoms from AlH3(N(CH3)3) alone, in one dose after a long exposure of the clean face": [6600, 140000, 1600000, 11000000, 12000000, 11000000, 11000000], "C left in broken ligands by its first dose": [12, 12, 12, 12, 10, 11, 14]}, "RPBE": {"outcomes": {"50 to 650 °C": "the cycles deposit an excess of the co-reactant's metal, with solid CoAl favoured; the co-reactant by itself, from the clean face, goes on depositing its own metal"}, "°C": [100, 150, 200, 250, 300, 350, 400], "Co in a cycle": [0, 0, 0, 0, 0, 0, 0], "Al in a cycle": [140, 4600, 75000, 720000, 4800000, 11000000, 11000000], "Co from the precursor alone, with no sink for its carbon": [0, 0, 0, 0, 0, 0, 0], "Co from the precursor alone, if its residues can form solids, and its carbon graphite, with no barrier": [0, 0, 0, 0, 0, 0, 0], "atoms from AlH3(N(CH3)3) alone, in one dose after a long exposure of the clean face": [140, 4600, 75000, 720000, 4800000, 11000000, 11000000], "C left in broken ligands by its first dose": [0, 0, 0, 0, 0, 0, 0]}, "rev-vdW-DF2, if every adsorbate crowds every other": {"50 to 100 °C": "no growth of Co, with solid CoAl favoured", "125 to 275 °C": "no growth of Co, with solid AlN favoured", "300 to 325 °C": "no growth of Co, with solid C favoured", "350 to 650 °C": "no growth of Co, with solid CoAl favoured"}}, "one_simulated_cycle": {"about": "Cycle 9 of rev-vdW-DF2's simulation at 300 °C, on each nm². Only the largest amounts are given.", "doses": [{"dose": "Co(Me-amd)2", "gases_given_off_less_taken_up": {"H2(g)": 1.6, "HCN(g)": 0.83, "Co(Me-amd)2(g)": -0.49}, "left_after_its_purge": {"Al*": 15, "C*": 2.6, "CNC(CH3)NC*": 1.9, "Al(Me-amd)*": 0.48, "CNC(CH2)NC*": 0.47, "Al(N(CH3)3)*": 0.26}}, {"dose": "AlH3(N(CH3)3)", "gases_given_off_less_taken_up": {"H2(g)": 18000000, "AlH3(N(CH3)3)(g)": -12000000, "N(CH3)3(g)": 12000000, "HCN(g)": 3.5, "C2H4(g)": 3.3, "CH4(g)": 0.11, "AlH2(Me-amd)(g)": 0.055}, "left_after_its_purge": {"Al*": 15, "C*": 2.2, "CNC(CH3)NC*": 1.8, "CN*": 0.61, "AlH*": 0.53, "Al(N(CH3)3)*": 0.26}}]}, "simulated_window_up_to_400_°C": {"rev-vdW-DF2": "none", "r²SCAN+rVV10": "none", "optB88-vdW": "none", "RPBE": "none", "agreement": "No functional has one.", "rev-vdW-DF2, if every adsorbate crowds every other": "none", "rev-vdW-DF2, if the steps whose tops weren't found have no barrier": "none"}}